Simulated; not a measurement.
{"formula": "TiNbAu4", "space_group": "P4/mmm", "property": "electric field gradients and quadrupole couplings", "method": {"name": "r²SCAN", "program": "dft", "known_error": "These runs use the DFT code's usual PAW data, as the ground state did."}, "notes": ["The gradients are for atoms at rest. Vzz is the tensor's principal value of largest size. A coupling is the size of eQVzz/h, for the isotope's tabulated quadrupole moment Q (Stone, IAEA, INDC(NDS)-0833, 2021). A site's number counts its element's sites in the structure's order.", "Spin–orbit coupling is left out, which can move the gradients at and beside Au. In our tests it moved some heavy elements' by next to nothing, and Bi's in Bi₂Se₃ by over half.", "The gradients are those of the magnetic state, whose order, uneven filling of the orbitals or slight distortion can give a site a gradient or an asymmetry that the structure's symmetry forbids. Where it makes a site's atoms differ, the largest is given. An NQR line leaves out the hyperfine field of that order, which would split it.", "The remaining notes are on the crystal's structure and ground state.", "r²SCAN can give a metal moments that are too large, or that the real one lacks, and can choose the wrong order."], "caution": "Some of these results are doubtful; see the notes after them.", "structure": {"cell": {"a": 2.956, "c": 11.901}, "sites": [["Ti", "1a", 0, 0, 0], ["Nb", "1d", 0.5, 0.5, 0.5], ["Au", "2g", 0, 0, 0.3351], ["Au", "2h", 0.5, 0.5, 0.1563]], "relaxed_in": "r²SCAN", "starting_structure": "a calculated one from the Alexandria database"}, "values": {"sites": {"Ti": {"Vzz_1e21_V_per_m2": 2.19, "asymmetry": 0.0, "isotope": "49Ti", "quadrupole_coupling_size_MHz": 13.1, "highest_NQR_line_MHz": 2.8}, "Nb": {"Vzz_1e21_V_per_m2": 4.49, "asymmetry": 0.0, "isotope": "93Nb", "quadrupole_coupling_size_MHz": 34.8, "highest_NQR_line_MHz": 5.79}, "Au1": {"Vzz_1e21_V_per_m2": -4.44, "asymmetry": 0.0, "Vzz_axis": "along c", "isotope": "197Au", "quadrupole_coupling_size_MHz": 58.8, "highest_NQR_line_MHz": 29.4}, "Au2": {"Vzz_1e21_V_per_m2": -4.79, "asymmetry": 0.0, "Vzz_axis": "along c", "isotope": "197Au", "quadrupole_coupling_size_MHz": 63.3, "highest_NQR_line_MHz": 31.7}}}, "ground_state": {"method": "r²SCAN", "program": "dft", "energy_above_hull_meV_per_atom": 68, "magnetic_order": "ferromagnetic", "kind_of_order_is_decided_in_this_method": false}, "notes_on_the_results": {"notes": ["By Löwdin's projections in the DFT code, Au1's d orbitals hold 9.62 electrons, and dxy + dx²−y² − (dxz + dyz)/2 − dz² is +0.03, with z along the axis of Vzz; Au2's d orbitals hold 9.65 electrons, and dxy + dx²−y² − (dxz + dyz)/2 − dz² is +0.02, with z along the axis of Vzz. These counts move charge from anions to cations, so they compare only between sites with like neighbours, and to about 0.03 electron. A positive imbalance makes Vzz more positive, but uneven p orbitals, which aren't counted, often outweigh it.", "The gradient at Au1 and Au2 is less sure than the known error says. Those of linear gold(I) were 11 to 38% too small, and those of square-planar gold(III) up to 1.9 mm/s off, most of all where the measured one is near zero.", "At Ti and Nb, a coarser mesh of k-points may change the gradient by up to a quarter, or by 0.04 × 10²¹ V/m² where it is small.", "The remaining notes are on the crystal's structure and ground state.", "The magnetic order is undecided, since the lowest states are too close to rank with confidence."]}, "run_times": {"this_property": ["r²SCAN single point with electric field gradients (6 atoms, 3,920 k-points, spin-polarised): 38 s on 16 vCPUs (Intel Xeon).", "r²SCAN single point with electric field gradients on a coarser k-mesh as a check (6 atoms, 1,800 k-points, spin-polarised): 54 s on 4 vCPUs (Intel Xeon).", "r²SCAN single point (6 atoms, 1,152 k-points, spin-polarised): 78 s on 4 vCPUs (Intel Xeon).", "Together these used 19 vCPU-minutes."]}}